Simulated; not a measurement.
{"formula": "Ce6TiSi2S14", "space_group": "P3", "property": "magnetic ground state among collinear orders", "method": {"name": "r²SCAN", "program": "dft", "known_error": "On compounds of Ce, Yb and the actinides in our tests, it told rightly whether a magnet has a net moment or is an antiferromagnet in 29 of 41, and gave moments to 30 of 43 that have no magnetic order. Its competing phases and elements may have used any of our builds. Put on one zero, their energies agreed within 0.13 meV per atom in nine of ten, but about one magnetic run in fifty ended in another state."}, "notes": ["The moments are spins alone, and a site's is that within a sphere whose radius is about 0.4 of its atom's shortest bond.", "A label such as Ce1 counts that element's sites, in the structure's order.", "r²SCAN leaves the 4f electron of trivalent Ce at the Fermi level, which can make an insulator a metal. A partly filled 4f shell has several states in r²SCAN, and a calculation can end in one that is up to 0.1 eV per atom above the lowest.", "Beside the open 4f shell of trivalent Ce, Eu or Yb, the gap in r²SCAN usually opens at the 4f levels, and was 4 to 8 times too narrow in our tests on five oxides.", "The moment on Ce is the spin alone, without the orbital moment, which opposes the spin and is usually larger."], "caution": "Some of these results are doubtful; see the notes after them.", "values": {"magnetic_order": "ferromagnetic", "kind_of_order_is_decided_in_this_method": false, "net_moment_μB_per_formula_unit": 8.0, "magnetisation_T": 0.18, "site_moments_μB": {"Ce1": 1.04, "Ce2": 1.04, "Ti": 1.08}, "list_of_orders": [{"order": "spins opposed in none of the Ti–Ti pairs at 5.77 Å, none of the Ce1–Ce2 pairs at 4.31 Å and 2/3 of the Ce2–Ce2 pairs at 4.85 Å", "energy_meV_per_magnetic_atom": -1.6}, {"order": "parallel spins", "energy_meV_per_magnetic_atom": 0}, {"order": "spins opposed in all of the Ti–Ti pairs at 5.77 Å, all of the Ce1–Ce2 pairs at 4.31 Å and none of the Ce2–Ce2 pairs at 4.85 Å", "energy_meV_per_magnetic_atom": 2.1}, {"order": "Ce opposed to Ti", "energy_meV_per_magnetic_atom": 29}]}, "structure": {"cell": {"a": 10.258, "c": 5.771}, "sites": [["Ce", "3d", 0.1254, 0.3564, 0], ["Ce", "3d", 0.3579, 0.2326, 0.5031], ["Ti", "1a", 0, 0, 0.2693], ["Si", "1b", "1/3", "2/3", 0.4125], ["Si", "1c", "2/3", "1/3", 0.9197], ["S", "1b", "1/3", "2/3", 0.776], ["S", "1c", "2/3", "1/3", 0.2832], ["S", "3d", 0.0822, 0.2404, 0.5038], ["S", "3d", 0.1136, 0.5884, 0.274], ["S", "3d", 0.2405, 0.1554, 0.0315], ["S", "3d", 0.5241, 0.1138, 0.7809]], "relaxed_in": "r²SCAN", "starting_structure": "a guess, made by putting other elements into another crystal's structure, and relaxing or resizing it with learned potentials"}, "ground_state": {"method": "r²SCAN", "program": "dft", "energy_above_hull_meV_per_atom": 0}, "notes_on_the_results": {"notes": ["By their coarse meshes of k-points, the list's energies can be several meV off.", "The magnetic order is undecided, since the lowest states are too close to rank with confidence. One of them has opposed spins and no net moment, and the values are for another.", "This is the lowest state found from 32 collinear starts. The list's distances and energies, per Ce or Ti atom, are from rougher runs with fewer k-points, on the structure relaxed from parallel spins. With the full k-points, and relaxed only where that promised a gain, the best other state lies 0.7 meV per Ce or Ti atom higher. In the rougher runs, an opposed order at +2.1 meV per Ce or Ti atom has a gap in r²SCAN that is 0.22 eV wider than parallel spins'. The list leaves out further states, from +3.7 up."]}}